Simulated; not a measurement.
{"formula": "C10H8BrNO2", "space_group": "P-1", "property": "Bader charges", "method": {"name": "r²SCAN+rVV10, with Bader's analysis of the density", "program": "our DFT code", "known_error": "In our tests on over 100 crystals, our DFT code's and VASP's mean charges of an element differed by 0.01 e in the median, and by about 0.3 e at most, in perchlorates, where our DFT code's match a calculation with all the electrons."}, "notes": ["Sites are numbered by element in the order of the structure's list, and are given only where an element's atoms differ by 0.05 e or more.", "A Bader charge is not an oxidation state: in a salt it's usually smaller, and in an alloy it also counts how the atoms share the space.", "Our own script averages the atoms' charges, and gives any maximum of the density on a bond between two like atoms of a non-metal or metalloid to those atoms.", "The remaining notes are on the crystal's structure and ground state.", "In a crystal of molecules, the gap in r²SCAN+rVV10 was typically 35 to 45% narrower than by G₀W₀ in our tests."], "values": {"mean_charges_e": {"C": 0.24, "H": 0.2, "O": -1.25, "N": -1.34, "Br": -0.13}, "charges_of_unlike_sites_e": {"C1": 0.02, "C2": 0.0, "C3": -0.02, "C4": 0.42, "C5": 0.02, "C6": 0.01, "C7": 1.64, "C8": 0.0, "C9": 0.41, "C10": -0.13, "H1": 0.08, "H2": 0.08, "H3": 0.07, "H4": 0.08, "H5": 0.48, "H6": 0.07, "H7": 0.08, "H8": 0.65}, "mean_basin_volumes_Å3": {"C": 9.7, "H": 5.6, "O": 17.7, "N": 13.5, "Br": 35.8}}, "structure": {"cell": {"a": 5.573, "b": 9.665, "c": 9.687, "alpha": 116.5, "beta": 92.76, "gamma": 100.35}, "sites": [["C", "2i", 0.0261, 0.2775, 0.2109], ["C", "2i", 0.0203, 0.1866, 0.732], ["C", "2i", 0.0444, 0.4417, 0.7278], ["C", "2i", 0.0557, 0.6722, 0.2234], ["C", "2i", 0.0736, 0.4285, 0.201], ["C", "2i", 0.1958, 0.156, 0.6321], ["C", "2i", 0.2048, 0.8419, 0.8879], ["C", "2i", 0.2193, 0.4086, 0.625], ["C", "2i", 0.2367, 0.4685, 0.116], ["C", "2i", 0.2869, 0.2654, 0.5791], ["H", "2i", 0.0114, 0.2965, 0.3305], ["H", "2i", 0.0557, 0.8984, 0.2285], ["H", "2i", 0.1791, 0.218, 0.1788], ["H", "2i", 0.2591, 0.047, 0.593], ["H", "2i", 0.3038, 0.6636, 0.0647], ["H", "2i", 0.2986, 0.4916, 0.5836], ["H", "2i", 0.3578, 0.4007, 0.0446], ["H", "2i", 0.391, 0.0513, 0.9403], ["O", "2i", 0.2292, 0.976, 0.88], ["O", "2i", 0.3576, 0.8184, 0.9666], ["N", "2i", 0.2279, 0.6146, 0.13], ["Br", "2i", 0.4846, 0.7916, 0.5669]], "relaxed_in": "r²SCAN+rVV10", "starting_structure": "a measured one from the Crystallography Open Database"}, "ground_state": {"method": "r²SCAN+rVV10", "program": "our DFT code", "energy_above_hull_meV_per_atom": 243, "magnetic_order": "none"}, "notes_on_the_results": {"notes": ["The remaining notes are on the crystal's structure and ground state.", "Its volume ends 6% smaller than in the measured structure from which it began. The calculation leaves out thermal and zero-point expansion."]}, "run_times": {"this_property": ["Our DFT code, r²SCAN+rVV10 single point with Bader charges (44 atoms, 96 k-points): 28 s on 16 vCPUs (AMD EPYC)."]}}